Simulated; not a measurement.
{"formula": "SrCu3Hf4O12", "space_group": "Im-3", "property": "magnetic ground state among collinear orders", "method": {"name": "r²SCAN+U (U = 3 eV on Cu)", "program": "dft", "known_error": "It can choose the wrong order, or give one to a crystal that really has none, and on three antiferromagnets of divalent Cu in our tests, r²SCAN with a U made the strongest coupling 1.3 to 1.9 times the measured one. Its competing phases and elements may have used any of our builds. Put on one zero, their energies agreed within 0.13 meV per atom in nine of ten, but about one magnetic run in fifty ended in another state."}, "notes": ["The moments are spins alone, and a site's is that within a sphere whose radius is about 0.4 of its atom's shortest bond.", "The values with spin–orbit coupling rest on a further run, with no atom moved and the spins started along c. All the others leave it out.", "In our tests on ten oxides and oxychlorides of divalent Cu, the gap in r²SCAN with a U missed measured ones by 0.4 eV on average, and was from 1.0 too narrow to 0.4 too wide."], "caution": "Some of these results are doubtful; see the notes after them.", "values": {"magnetic_order": "antiferromagnetic", "kind_of_order_is_decided_in_this_method": true, "net_moment_μB_per_formula_unit": 0.0, "site_moments_μB": {"Cu": [0.7, -0.7], "O": [0.07, -0.07]}, "with_spin_orbit": {"sizes_of_spin_moments_μB": {"Cu": 0.7}}, "without_it_on_the_same_k_points": {"sizes_of_spin_moments_μB": {"Cu": 0.7}}, "list_of_orders": [{"order": "the ground state's order (spins opposed in all of the Cu–Cu pairs at 3.88 Å)", "energy_meV_per_magnetic_atom": -2.4}, {"order": "spins opposed in 1/3 of the Cu–Cu pairs at 3.88 Å", "energy_meV_per_magnetic_atom": -1.3}, {"order": "parallel spins", "energy_meV_per_magnetic_atom": 0}, {"order": "spins opposed in 2/3 of the Cu–Cu pairs at 3.88 Å", "energy_meV_per_magnetic_atom": 1.5}]}, "structure": {"cell": {"a": 7.763}, "sites": [["Sr", "2a", 0, 0, 0], ["Cu", "6b", 0, 0.5, 0.5], ["Hf", "8c", 0.25, 0.25, 0.25], ["O", "24g", 0, 0.171, 0.3088]], "relaxed_in": "r²SCAN+U (U = 3 eV on Cu)", "starting_structure": "a calculated one from the Alexandria database"}, "ground_state": {"method": "r²SCAN+U", "program": "dft", "energy_above_hull_meV_per_atom": 40}, "notes_on_the_results": {"notes": ["By their coarse meshes of k-points, the list's energies can be several meV off.", "Spins are opposed in all of the Cu–Cu pairs at 3.88 Å and in none at 5.49 Å. The spins form alternating (111) layers, 2.2 Å apart.", "This is the lowest state found from five collinear starts. The list's distances and energies, per Cu, are from rougher runs with fewer k-points, on the structure relaxed from parallel spins. With the full k-points, and relaxed only where that promised a gain, this state lies 2.4 meV per Cu below parallel spins. Relaxing this order promised next to no gain, so its structure is the one to which the parallel start relaxed. The list leaves out the state without moments, which lies at +638.", "The electrons with a U may settle in several states, and this is the lowest that a search found in this cell."]}}